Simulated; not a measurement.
{"formula": "Ba4Bi2S", "space_group": "I4/mmm", "property": "electronic permittivity and Born charges", "method": {"name": "HSE06 perturbation theory, with the ions held, on the structure from r²SCAN+rVV10", "program": "dft", "known_error": "In our tests of HSE06 on 19 crystals without moments, the electronic permittivity was typically 2% from the measured one, and at worst 35% too low."}, "notes": ["The indices and the reflectance, at normal incidence, hold well below the gap and above the vibrations, and the polarisability is by Clausius and Mossotti's relation. A single permittivity is a mean over directions, and the single index and the reflectance follow from the mean electronic permittivity. The principal indices are listed lowest first, and the birefringence is their spread.", "Tensors have x along a and y in the plane of a and b, and a Born tensor is that of the atom at its site's listed position, with a row for each direction of the field. An element's sites are numbered in the structure's order.", "The structure's stability wasn't tested in HSE06.", "The remaining notes are on the crystal's structure and ground state.", "The ground state's two gaps alone don't show whether spin–orbit coupling has inverted the bands.", "Without spin–orbit coupling, the gap in r²SCAN+rVV10 of a compound of Pb, Bi or Po can be far wider than the real one, as it is in PbTe and Bi₂Te₃.", "With spin–orbit coupling a gap in r²SCAN+rVV10 is usually too narrow, unless the bands are inverted, so it needn't be nearer the real one than the gap without."], "caution": "Some of these results are doubtful; see the notes after them.", "values": {"electronic_permittivity": 9.03, "refractive_index": 3.0, "principal_refractive_indices": [2.908, 3.052, 3.052], "birefringence": 0.145, "reflectance_below_the_gap": 0.251, "electronic_polarisability_Å3_per_formula_unit": 53.8, "electronic_permittivity_tensor": [[9.32, 0, 0], [0, 9.32, 0], [0, 0, 8.45]], "born_charges_e": [{"site": "Ba1", "mean": 2.55, "tensor": [[3.22, 0, 0], [0, 2.4, 0], [0, 0, 2.03]]}, {"site": "Ba2", "mean": 2.6, "tensor": [[2.58, 0, 0], [0, 2.58, 0], [0, 0, 2.64]]}, {"site": "Bi", "mean": -3.52, "tensor": [[-3.66, 0, 0], [0, -3.66, 0], [0, 0, -3.24]]}, {"site": "S", "mean": -3.26, "tensor": [[-3.45, 0, 0], [0, -3.45, 0], [0, 0, -2.86]]}]}, "structure": {"cell": {"a": 5.806, "c": 18.372}, "sites": [["Ba", "4c", 0, 0.5, 0], ["Ba", "4e", 0, 0, 0.1773], ["Bi", "4e", 0, 0, 0.3672], ["S", "2a", 0, 0, 0]], "relaxed_in": "r²SCAN+rVV10", "starting_structure": "a calculated one from the Open Quantum Materials Database"}, "ground_state": {"method": "r²SCAN+rVV10", "program": "dft", "energy_above_hull_meV_per_atom": 96, "magnetic_order": "none"}, "notes_on_the_results": {"notes": ["Those differ slightly, which adds to the error of any difference between the runs, and can by itself fail a check.", "The field's first k-mesh was too coarse, so HSE06's response is from a finer one.", "Where the gap without exact exchange is narrow or closed, as it is here, HSE06's electronic permittivity can be far off.", "Spin–orbit coupling may invert the bands, and these values, which leave it out, could then be far off."]}, "run_times": {"this_property": ["HSE06 single point (7 atoms, 32 k-points): 23 s on 16 vCPUs (Intel Xeon).", "HSE06 DFPT permittivity and Born charges with their ground state (7 atoms, 32 k-points): 5.9 min on 32 vCPUs (Intel Xeon).", "r²SCAN DFPT permittivity and Born charges with their ground state (7 atoms, 32 k-points): 3.0 min on 4 vCPUs (Intel Xeon).", "r²SCAN DFPT permittivity and Born charges with their ground state (7 atoms, 72 k-points, 243-point k-mesh for the density and further k-points of its own for the field's response): 83 s on 16 vCPUs (Intel Xeon).", "HSE06 DFPT permittivity and Born charges with their ground state (7 atoms, 147 k-points, further k-points of its own for the field's response): 3.7 min on 32 vCPUs (Intel Xeon).", "Together these used 5.8 vCPU-hours."]}}